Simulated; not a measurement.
{"formula": "ZnFeAlO4", "space_group": "Imma", "property": "lattice thermal conductivity", "of": {"temperature_K": 600}, "method": {"name": "the phonons' Boltzmann equation with three-phonon, four-phonon and isotope scattering but none by spins, and wave-like tunnelling between branches, on forces from r²SCAN+U", "program": "The DFT code, phono3py 4.13 and FourPhonon 1.3, with our own scripts for the force constants", "known_error": "In our test of r²SCAN near 300 K on 44 crystals that are bonded in three dimensions, it lay typically 13% above single crystals' measured values and 50% above polycrystals', and one in ten was off by a factor of 2. None of those was a metal or a magnet, or held hydrogen."}, "notes": ["The crystal is taken as perfectly ordered, and any mixing of its elements on one kind of site, as in a solid solution, would usually lower the conductivity, and greatly if their masses differ widely.", "The conductivity is a mean over directions, for the perfect lattice as it is at 0 K, whether or not that survives to this temperature.", "The force constants were fitted to the forces in 50 randomly displaced supercells, with Born charges found by perturbation theory with PBEsol+U, on the crystal as relaxed in that, with a U of 3.5 eV on Fe.", "The forces are those of the antiferromagnetic state that was calculated, at 0 K. Heat that the spins carry is left out, and so is their scattering of phonons. That scattering would lower the lattice's part, above all where the spins are disordered. In our test at 300 K, MnF₂, MnO and MnTe, and NiO and Fe₂O₃ with a U, came out at 0.7 to 1.4 times their measured conductivities, but Cr₂O₃ at 3.4 times.", "The strongest bonds set the cubic forces' share, which says little of a loosely held atom.", "The carriers' medians are weighted by the heat that each mode carries, and that of the free path needn't be the product of the other two. These medians follow whichever modes still carry the heat, so more scattering can raise them.", "Branches are counted from the lowest at each wavevector.", "The phonons' mesh has 630 wavevectors, and a listed mode's share of the heat is that of all its equivalent wavevectors together. The modes nearest Γ also stand for the longer waves that the mesh misses, so their shares, and those of the lowest frequencies, depend on the mesh.", "Tunnelling between branches is in the conductivity, and is left out of the shares of the heat and of the medians.", "An element's sites are numbered in the order in which the structure lists them.", "The heat capacity and the diffusivity too are the vibrations' alone.", "Wavevectors q are in the reciprocal axes of the conventional cell.", "The remaining notes are on the crystal's structure and ground state.", "In our tests on oxides, the gap in r²SCAN with a U missed measured ones by 0.5 eV on average, and was about as often too wide as too narrow.", "r²SCAN+U can choose the wrong magnetic order, or give one to a crystal that really has none."], "structure": {"cell": {"a": 5.88, "b": 5.791, "c": 8.305}, "sites": [["Zn", "4e", 0, 0.25, 0.6242], ["Fe", "4c", 0.25, 0.25, 0.25], ["Al", "4a", 0, 0, 0], ["O", "8h", 0, 0.0149, 0.2297], ["O", "8i", 0.2182, 0.25, 0.0064]], "relaxed_in": "r²SCAN+U (U = 2.5 eV on Fe)", "starting_structure": "a guess, made by putting other elements into another crystal's structure, and relaxing or resizing it with learned potentials"}, "values": {"conductivity_W_per_m_K": 9.6, "conductivity_by_axis_W_per_m_K": {"a": 9.7, "b": 9.8, "c": 9.4}, "isotopically_pure_conductivity_W_per_m_K": 9.7, "conductivity_in_100_nm_grains_W_per_m_K": 6.1, "conductivity_by_axis_within_one_100_nm_grain_W_per_m_K": {"a": 6.2, "b": 6.4, "c": 5.7}, "frequency_below_which_heat_is_carried_in_100_nm_grains_cm-1": {"50%": 102, "90%": 286}, "percent_of_heat_by_the_lowest_three_branches_in_100_nm_grains": 73, "lattice_thermal_diffusivity_mm2_per_s": 2.6, "isochoric_heat_capacity_MJ_per_m3_K": 3.76, "heat_carriers": {"median_free_path_nm": 53, "median_speed_km_per_s": 4.1, "median_lifetime_ps": 11, "percent_of_heat_capacity_that_carries_half_the_heat": 0.43}, "frequency_below_which_heat_is_carried_cm-1": {"50%": 79, "90%": 241}, "percent_of_heat_by_frequency_cm-1": {"0 to 50": 25, "50 to 100": 39, "100 to 150": 19, "150 to 200": 3, "200 to 250": 5, "250 to 300": 3, "300 to 350": 1, "over 350": 4}, "percent_of_heat_by_branch": {"1": 25, "2": 36, "3": 23, "4": 1, "5": 0, "6": 0, "7 to 42": 15}, "modes_that_carry_the_most_heat": [{"branch": 3, "at": "q = (1/7, 0, 0)", "equivalent_wavevectors": 2, "frequency_cm-1": 66, "speed_km_per_s": 7.9, "lifetime_ps": 24, "percent_of_heat": 3.2}, {"branch": 2, "at": "q = (0, 1/9, 0)", "equivalent_wavevectors": 2, "frequency_cm-1": 31, "speed_km_per_s": 4.8, "lifetime_ps": 87, "percent_of_heat": 3.1}, {"branch": 2, "at": "q = (1/7, 1/9, 1/5)", "equivalent_wavevectors": 8, "frequency_cm-1": 62, "speed_km_per_s": 4.5, "lifetime_ps": 24, "percent_of_heat": 3.0}, {"branch": 2, "at": "q = (1/7, 0, 0)", "equivalent_wavevectors": 2, "frequency_cm-1": 39, "speed_km_per_s": 4.7, "lifetime_ps": 61, "percent_of_heat": 2.9}, {"branch": 2, "at": "q = (0, 0, 1/5)", "equivalent_wavevectors": 2, "frequency_cm-1": 39, "speed_km_per_s": 4.8, "lifetime_ps": 59, "percent_of_heat": 2.8}, {"branch": 3, "at": "q = (0, 1/9, 1/5)", "equivalent_wavevectors": 4, "frequency_cm-1": 83, "speed_km_per_s": 7.7, "lifetime_ps": 14, "percent_of_heat": 2.8}, {"branch": 3, "at": "q = (0, 1/9, 0)", "equivalent_wavevectors": 2, "frequency_cm-1": 51, "speed_km_per_s": 7.8, "lifetime_ps": 30, "percent_of_heat": 2.8}, {"branch": 1, "at": "q = (0, 0, 1/5)", "equivalent_wavevectors": 2, "frequency_cm-1": 38, "speed_km_per_s": 4.5, "lifetime_ps": 64, "percent_of_heat": 2.8}], "heat_capacity_weighted_anharmonic_linewidth_percent_of_frequency": 3.0, "cubic_forces_at_classical_thermal_displacements_percent_of_harmonic": 20, "four_phonon_percent_of_heat_carrying_phonons_scattering": 7, "tunnelling_percent_of_conductivity": 7}, "ground_state": {"method": "r²SCAN+U", "program": "dft", "energy_above_hull_meV_per_atom": 13, "magnetic_order": "antiferromagnetic"}, "notes_on_the_results": {"notes": ["The conductivity would be 7% higher without four-phonon scattering, and unchanged in the relaxation-time approximation.", "Our own correction for the longest sound waves, which phono3py's mesh samples poorly, gives 16% of the conductivity.", "The grains' walls are taken to scatter every phonon. The conductivity in grains includes 0.67 W/(m K) of tunnelling, which was calculated again with the walls' scattering added to the modes' widths. The values by axis within one grain include tunnelling.", "Tunnelling isn't calculated again for the mean values without four-phonon scattering and with one isotope of each element, but is held at 0.67 W/(m K).", "By the fitted force constants, the lowest optical mode at Γ is 148 cm⁻¹, with 78% of its kinetic energy on Fe and 13% on Al; and the lowest mode of the waves that double the cell, at q = (0, 1/2, 1/2), is 100 cm⁻¹, moving the atoms mostly along a, with 51% of its kinetic energy on Fe, 25% on Zn and 20% on O (14% on O1). A mode can be low because its atoms are heavy, so these shares needn't show which atom is held most loosely.", "A separate calculation of its harmonic spectrum, by frozen waves, found no imaginary mode at its own wavevectors."]}, "run_times": {"this_property": ["Drawing of randomly displaced supercells: 3 s on 4 vCPUs (AMD EPYC).", "r²SCAN+U single point, 54 runs (spin-polarised): from 13 s (84 atoms, 4 k-points) to 78 s (140 atoms, 2×2×2 k-mesh) on 16 vCPUs (AMD EPYC), summing to 29 min.", "PBEsol+U single point (28 atoms, 36 k-points, spin-polarised): 12 s on 4 vCPUs (AMD EPYC).", "PBEsol+U single point (28 atoms, 150 k-points, spin-polarised): 13 s on 16 vCPUs (AMD EPYC).", "PBEsol+U relaxation (28 atoms, 36 k-points, spin-polarised, 5 steps): 11 s on 16 vCPUs (AMD EPYC).", "PBEsol+U single point with band energies, 2 runs (28 atoms, 150 k-points, spin-polarised): 18 s (bands at 19 k-points) and 25 s (bands at 73 k-points) on 16 vCPUs (AMD EPYC).", "PBEsol+U DFPT permittivity and Born charges with their ground state (28 atoms, 90 k-points, further k-points of its own for the field's response, spin-polarised): 1.7 min on 16 vCPUs (AMD EPYC).", "phono3py and FourPhonon, phonon Boltzmann transport with three-phonon scattering and randomly sampled four-phonon processes, after a fit of force constants to given forces (14 atoms, 630 three-phonon q-points): 4.0 min on 16 vCPUs (Intel Xeon).", "Together these used 9.6 vCPU-hours."]}}